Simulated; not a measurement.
{"formula": "Pr2ZnMnO6", "space_group": "C2/m", "property": "effective masses", "method": {"name": "r²SCAN+U without spin–orbit coupling or phonons, as the bare bands' conductivity masses, averaged over each edge's carriers at 300 K", "program": "Our DFT code and BoltzTraP2 26.3.1", "known_error": "We have no test on magnets, whose masses depend strongly on the functional and the U."}, "notes": ["A carrier's mass is the harmonic mean over directions.", "The distance to the next band is the least at one k-point, among the states within 0.1 eV of the edge.", "The masses are averaged over magnetic domains.", "Real 4f levels, which are left out, can lie within the gap, and then take the place of a band edge.", "The moments are held in their order, which a real crystal may have lost at 300 K. Another order, even of nearly the same energy, can halve or double a heavy mass.", "These masses can depend strongly on the U, and with the same U two codes differed by a quarter in one of our tests. Real carriers in such a crystal may hop as small polarons, which are left out.", "The remaining notes are on the crystal's structure and ground state.", "Pr is calculated as trivalent, with its 4f electrons held in the core, so their moment and levels are left out. Its PAW file is pslibrary's, regenerated with an added f projector that was set by agreement with VASP.", "Pr's filled 4f level can really lie above the anions' bands, and narrow the gap greatly.", "In our tests on oxides, the gap in r²SCAN with a U missed measured ones by 0.5 eV on average, and was about as often too wide as too narrow.", "r²SCAN+U can choose the wrong magnetic order, or give one to a crystal that really has none."], "values": {"electron_mass_mₑ": 1.2, "electron_masses_by_direction_mₑ": {"at 9° from [10−1]": 1.1, "at 26° from [101]": 1.2, "along b": 1.3}, "electron_density_of_states_mass_mₑ": 1.1, "effective_density_of_conduction_states_at_300_K_per_cm3": 3e+19, "distance_to_the_next_conduction_band_of_its_spin_eV": 0.61, "hole_mass_mₑ": 1.2, "hole_masses_by_direction_mₑ": {"along b": 0.73, "at 4° from c": 1.0, "at 4° from the normal to the bc plane": 17}, "hole_density_of_states_mass_mₑ": 3.3, "effective_density_of_valence_states_at_300_K_per_cm3": 1.5e+20, "distance_to_the_next_valence_band_of_its_spin_eV": 0.02}, "structure": {"cell": {"a": 9.484, "b": 5.423, "c": 5.542, "beta": 125.13}, "sites": [["Pr", "4i", 0.2493, 0, 0.7403], ["Zn", "2a", 0, 0, 0], ["Mn", "2d", 0, 0.5, 0.5], ["O", "4i", 0.2615, 0, 0.1811], ["O", "8j", 0.0453, 0.2569, 0.307]], "relaxed_in": "r²SCAN+U (U = 1.7 eV on Mn)", "starting_structure": "a calculated one from the Open Quantum Materials Database"}, "ground_state": {"method": "r²SCAN+U", "program": "our DFT code", "energy_above_hull_meV_per_atom": 0, "magnetic_order_without_4f_moments": "antiferromagnetic"}, "notes_on_the_results": {"notes": ["The magnetic cell is twice as large as the crystal's primitive cell. That folds the bands, so the next band can be the same one, brought from another wavevector."]}, "run_times": {"this_property": ["Our DFT code, r²SCAN+U single point with band energies, 5 runs (20 atoms, 192 k-points, spin-polarised): from 41 s (bands at 132 k-points) to 2.2 min (bands at 302 k-points) on 16 vCPUs (Intel Xeon), summing to 6.8 min.", "BoltzTraP2, band interpolation and Boltzmann transport (20 atoms, 10 bands, 663 irreducible k-points): 12 s on 4 vCPUs (AMD EPYC).", "Together these used 1.8 vCPU-hours."]}}